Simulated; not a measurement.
{"step": "Al(C2H5)3* → Al(C2H5)2* + C2H5*", "covered_by": "Al*, 16 in the cell, or 15.8 a nm²", "face": "RhAl(110)", "about": "Part of a network of reactions for the thermal atomic layer deposition of RhAl on itself. The slab was cut from the crystal at rev-vdW-DF2's lattice (a = 2.990 Å), and is 6.4 Å thick, with its lowest 50% of atoms held and Al and Rh outermost. In rev-vdW-DF2 it had the lowest surface energy of 8 endings of 5 low-index faces that aren't polar, each in its smallest cell, at chemical potentials midway between those of the film's equilibria with its two neighbouring solids. In rev-vdW-DF2's tests of this slab with Cl, CO and an adatom, a finer k-mesh than the energies' moved an energy of adsorption by up to 0.04 eV (2.3%), a wider cell (where the site was the same) by 0.009 eV (0.5%), and more held layers by 0.06 eV (3.7%), where the percentages are of those energies' mean size.", "method": "Plane-wave PAW DFT in our DFT code. rev-vdW-DF2 made the structures and vibrations, from starts that learned potentials proposed, and r²SCAN+rVV10, optB88-vdW and RPBE are single points on those structures. optB88-vdW is close kin to rev-vdW-DF2, so their agreement shows little. RPBE has no dispersion, so it binds large fragments too weakly, to the slab and to each other. A star marks what is adsorbed. Energies are electronic, with no zero-point energy unless they say so. PET-MAD ran with D3 dispersion. The slab is Al32Rh32, with its lowest 32 atoms held, in a cell of 1.01 nm² by 27.5 Å, with a dipole correction. Its k-mesh is 2×2 shifted for structures and 3×3 for energies, which are extrapolated from a Gaussian smearing of 0.2 eV. Each energy had a search for lower electronic states. rev-vdW-DF2's also tested for a magnet, and the other methods have spin only where it found one. In a bond or a structure the slab's atoms are marked (s) and the layer's (l), and z is from the slab's highest atom under the layer alone. Atoms count as bonded within 1.22 times the sum of their covalent radii plus 0.1 Å, and hollows of different stacking aren't told apart. Wavenumbers are with the slab held still, so by the reduced mass the stretch of a bond to one of its atoms is too low, by up to about half where that atom is much the lighter. The layer is held still too, so the stretch of a heavy atom's bond to one of its light atoms can be several times too low. The layer serves as the surface. Its atoms stay near their places in the lowest arrangement found in which all touch the slab, and none of the slab's moves by over about 1.8 Å. Each energy is taken against that layer alone. Whatever the equation names is added to the whole layer. Whether such a layer would form, or last at a process's temperature, isn't tested here. Each reactant and product is at its lowest found, in a cell of its own with the whole layer.", "the_layer_alone_in_rev-vdW-DF2": {"copies_by_their_bonds": {"Al to 1 Al and 1 Rh": 4, "Al to 1 Al and 2 Rh": 4, "Al to 2 Al and 1 Rh": 4, "Al to 2 Al": 2, "Al to 2 Al and 2 Rh": 2}, "contacts_of_bonding_length_between_copies": {"Al–Al": 48}}, "search": "The learned potential PET-MAD began 18 scans and 40 guesses with the bonds half made, and refined the lowest. DFT tried 4 of its lowest paths, and a lower one may exist. Moves between sites are taken to be faster than the step.", "known_errors": ["Against 15 barriers of small molecules on Ru, Rh, Ir and NiAl, derived from measurements (three are those of functionals that match molecular beams, one of them RPBE), the mean absolute error was 0.41 eV (46% of the mean size) in rev-vdW-DF2, 0.50 (55%) in r²SCAN+rVV10, 0.35 (39%) in optB88-vdW and 0.16 (18%) in RPBE. On average rev-vdW-DF2 put the 7 from the gas 0.56 eV (77%) too low, the 5 splittings on the surface 0.29 eV (31%) too low and the 3 recombinations 0.28 eV (22%) too high. In rev-vdW-DF2, 29 differences between them of over 0.2 eV (0.87 on average) were 58% off, and 86% had the right sign. So rev-vdW-DF2 missed our pass mark (0.2 eV and 25%, with differences under 50% off and 85% right in sign). RPBE met it. Trends between faces are barely tested. No measured case had a halogen, a precursor or a large ligand, or was on Mo or a silicide.", "In all 26 whole reactions that were checked against tabulated enthalpies (of metal halides, carbonyls and RuO₄), all four methods put the way from the gaseous precursor to the film too far uphill, by a mean 1.6 to 1.9 eV a molecule (47% to 57% of the mean size). Their spread doesn't show this error, and how it's shared among the steps is unknown.", "That check is of clean faces. Among spectators only two values were checked, water's binding among O on Ru and CO's barrier to burning among O on Rh (with 0.44 of a layer, against the measured 0.5), and the mean absolute error was 0.18 eV (20% of the mean size) in rev-vdW-DF2, 0.33 (37%) in r²SCAN+rVV10, 0.18 (21%) in optB88-vdW and 0.27 (30%) in RPBE. These are too few for a pass.", "A lower arrangement may exist. A fragment that is no step's reactant has seldom had such a start.", "Of 161 random states and tops on covered faces, a search twice as long from another seed found one lower by over 0.1 eV for 29 (18%), by 1.12 eV at most, and only a higher one for 25. It found one for 1 of the 2 that had none.", "In 14 random cases with no spin in the narrower cells, VASP's r²SCAN+rVV10 gave the saddles' heights over their two ends within 0.008 eV of this program's on average (1.0% of their mean size), and 0.04 eV at worst."], "outcome": "The top is a saddle that was converged on DFT's forces, with a negative curvature along its mode. DFT relaxations from its two sides gave the structures before and after it. Those could stop at 0.05 eV/Å, so either may be a shelf and no true minimum.", "top_above_the_reactants_eV": {"covered": {"rev-vdW-DF2": 0.01, "r²SCAN+rVV10": 0.05, "optB88-vdW": -0.01, "RPBE": -0.03, "range": "0.08 eV, of values near zero (0.06 eV without RPBE)"}, "clean": {"r²SCAN+rVV10": 0.14, "optB88-vdW": 0.29, "RPBE": 0.36}}, "top_above_the_free_molecule_eV": {"covered": {"rev-vdW-DF2": -1.37, "r²SCAN+rVV10": -1.34, "optB88-vdW": -1.48, "RPBE": -0.18, "range": "1.30 eV, 119% of their mean size (0.14 eV without RPBE)", "signs": "agree"}, "clean": {"r²SCAN+rVV10": -1.84, "optB88-vdW": -1.43, "RPBE": 0.2}}, "rise_of_the_top_from_the_clean_face_eV": {"r²SCAN+rVV10": 0.5, "optB88-vdW": -0.06, "RPBE": -0.38, "signs": "differ"}, "rates": {"about": "By transition-state theory, at kT/h over the highest in free energy of the top and the two sides, with no tunnelling, diffusion or count of equivalent paths. Where two fragments meet, a constant is per site, and is to be multiplied by both coverages. The adsorbate's atoms vibrate harmonically on a rigid slab, with imaginary modes and those under 50 cm⁻¹ raised to that, which understates the entropy of what is loosely bound. They leave out the layer's own vibrations and the entropy of its arrangements. The products apart have no energy here, so no rise to them is counted.", "°C": [200, 300, 400], "forward": {"rev-vdW-DF2_zero_point_change_to_the_top_eV": -0.01, "rev-vdW-DF2_prefactor_over_the_top_at_300_°C_per_s": "4.4e+12", "log10_rate_constant_per_s": {"rev-vdW-DF2": [12.7, 12.7, 12.7], "r²SCAN+rVV10": [12.2, 12.3, 12.3], "optB88-vdW": [12.8, 12.8, 12.8], "RPBE": [13.0, 13.0, 13.0], "range": [0.8, 0.7, 0.7], "range_without_RPBE": [0.6, 0.5, 0.5]}}, "from_the_gas": {"about": "Of an ideal gas that is trapped at every collision, and then either leaves or takes this step, on 15 sites a nm².", "collisions_per_site_and_s_at_10_Pa": [7600.0, 6900.0, 6300.0], "log10_chance_per_collision": {"rev-vdW-DF2": [0.0, 0.0, 0.0], "r²SCAN+rVV10": [0.0, 0.0, 0.0], "optB88-vdW": [0.0, 0.0, 0.0], "RPBE": [-4.7, -4.7, -4.8], "range": [4.7, 4.7, 4.8], "range_without_RPBE": [0.0, 0.0, 0.0]}}}, "in_rev-vdW-DF2": {"apart": {"Al(C2H5)3*": "Al to 2 Al; C to 1 Al"}, "along_the_path": {"before": {"eV_against_the_top_on_the_structures_mesh": -0.01, "parting_Al1–C2_Å": 2.35, "bonded": "Al to 2 Al; C to 1 Al"}, "top": {"eV_against_the_top_on_the_structures_mesh": 0.0, "parting_Al1–C2_Å": 2.8, "bonded": "Al to 2 Al; C to 1 Al"}, "after": {"eV_against_the_top_on_the_structures_mesh": -0.02, "parting_Al1–C2_Å": 3.42, "bonded": "Al to 2 Al; C to 1 Al"}}, "at_the_top": {"bonds_to_the_slab_Å": {"Al1–Al(l)": [2.67, 3.0], "C2–Al(l)": [2.04]}, "own_bonds_Å": {"C2–C5": 1.53, "Al1–C9": 2.0, "C9–C12": 1.54, "Al1–C16": 2.0, "C16–C19": 1.54}, "bader_charge_e": "not given, as its basins were doubtful", "work_function_eV": {"the_layer_alone": 4.21, "with_it": 4.12}, "wavenumbers_cm-1": "21i 37 55 66 79 91 98 108 114 125 148 157 193 201 212 226 249 310 424 512 538 571 601 611 878 892 897 926 931 937 967 974 976 1158 1161 1163 1196 1209 1211 1351 1355 1361 1383 1385 1389 1435 1437 1443 1446 1448 1455 2879 2893 2902 2905 2914 2916 2926 2930 2936 2955 2969 2972 2974 2980 2993", "structure_Å": "Al1 0.00 0.00 4.59; C2 1.04 -2.51 5.26; H3 0.88 -1.60 5.89; H4 2.10 -2.75 5.46; C5 0.13 -3.63 5.78; H6 -0.94 -3.41 5.59; H7 0.36 -4.59 5.30; H8 0.24 -3.77 6.87; C9 -1.73 -0.35 5.52; H10 -2.20 -1.27 5.12; H11 -2.43 0.47 5.26; C12 -1.60 -0.45 7.05; H13 -0.96 -1.30 7.35; H14 -2.58 -0.60 7.54; H15 -1.15 0.46 7.48; C16 1.33 1.05 5.64; H17 1.52 0.49 6.58; H18 2.31 1.12 5.13; C19 0.82 2.46 5.98; H20 0.68 3.07 5.07; H21 1.51 3.01 6.64; H22 -0.16 2.42 6.49; Al(l) 1.07 -2.45 3.23; Al(l) 0.22 -0.16 1.93"}}, "notes": ["Where a top lies below the reactants or the products, the barrier is only the rise to the higher of those."], "doubts": ["Some of these results are doubtful; see the notes after them."], "notes_on_the_results": {"doubts": ["Al(C2H5)3* moves an atom of the slab or the layer by 0.76 Å, so it doesn't simply lie on the face as that was cut.", "The top moves an atom of the slab or the layer by 0.85 Å, so it doesn't simply lie on the face as that was cut."]}, "run_times": ["a search for a fragment's layers with the learned potential PET-MAD (84 atoms): 952 s on 16 vCPUs (AMD EPYC).", "anneals by molecular dynamics, and relaxations with a learned potential, and not DFT (80 atoms): 127 s on one shared H100.", "relaxations with a learned potential, and not DFT (80 atoms): 1 s on one shared H100.", "rev-vdW-DF2 relaxation of a slab in our DFT code, 3 runs (80 atoms): 38 to 60 s each on 16 vCPUs (AMD EPYC).", "rev-vdW-DF2 single point on a slab in our DFT code, with a search for lower electronic states, 4 runs (80 to 102 atoms): 32 to 377 s each on 16 vCPUs (AMD EPYC, Intel Xeon).", "a search for a fragment's poses with the learned potential PET-MAD (102 atoms): 1,094 s on 16 vCPUs (AMD EPYC).", "a search for a step's saddles with the learned potential PET-MAD (102 atoms): 1,676 s on 16 vCPUs (Intel Xeon).", "rev-vdW-DF2 search for a saddle and its ends in our DFT code, with the learned potential PET-MAD choosing the steps (102 atoms): 1,424 s on 16 vCPUs (Intel Xeon).", "r²SCAN+rVV10 single point on a slab in our DFT code, with a search for lower electronic states, 2 runs (80 to 102 atoms): 458 to 473 s each on 16 vCPUs (Intel Xeon).", "optB88-vdW single point on a slab in our DFT code, with a search for lower electronic states, 2 runs (80 to 102 atoms): 44 to 58 s each on 16 vCPUs (AMD EPYC, Intel Xeon).", "RPBE single point on a slab in our DFT code, with a search for lower electronic states, 2 runs (80 to 102 atoms): 55 to 79 s each on 16 vCPUs (Intel Xeon).", "rev-vdW-DF2 force constants of an adsorbate by finite differences in our DFT code, 4 runs (102 atoms): 409 to 1,470 s each on 16 vCPUs (AMD EPYC, Intel Xeon)."]}